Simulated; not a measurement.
{"formula": "Y8Ge3SbTe4", "space_group": "R-3m", "property": "Mössbauer parameters", "of": {"nucleus": "121Sb"}, "method": {"name": "r²SCAN+rVV10", "program": "dft", "known_error": "In our tests its isomer shifts missed 16 measured ones by 0.5 mm/s on average, and its quadrupole couplings missed 83 measured ones of various elements, three of them Sb's, by 10% in the median."}, "notes": ["The parameters are for atoms at rest. Velocities are for the γ ray of 37.13 keV. The coupling is eQVzz, for the ground level's tabulated quadrupole moment Q of −543 mb (Stone, IAEA, INDC(NDS)-0833, 2021).", "The isomer shift is against InSb, from the density at the nucleus by a straight line that is fitted to the measured shifts of 16 sites. In our tests that line put InSb itself at +0.47 mm/s, and not at zero. How well it ranks similar crystals hasn't been tested.", "Spin–orbit coupling is left out, which can move the gradients at and beside Sb and Te. In our tests it moved some heavy elements' by next to nothing, and Bi's in Bi₂Se₃ by over half."], "values": {"sites": {"Sb": {"isomer_shift_mm_per_s": 1.59, "quadrupole_coupling_mm_per_s": -0.66, "Vzz_1e21_V_per_m2": 1.51, "asymmetry": 0, "Vzz_axis": "along c"}}}, "structure": {"cell": {"a": 8.54, "c": 21.232}, "sites": [["Y", "6c", 0, 0, 0.2399], ["Y", "18h", 0.1608, 0.8392, 0.0921], ["Ge", "9d", 0.5, 0, 0.5], ["Sb", "3b", 0, 0, 0.5], ["Te", "3a", 0, 0, 0], ["Te", "9e", 0.5, 0, 0]], "relaxed_in": "r²SCAN+rVV10", "starting_structure": "a calculated one from the Alexandria database"}, "ground_state": {"method": "r²SCAN+rVV10", "program": "dft", "energy_above_hull_meV_per_atom": 0, "magnetic_order": "none"}, "notes_on_the_results": {"notes": ["By Löwdin's projections, Sb's valence shell holds 1.49 s and 4.00 p electrons, of which the p orbital along the axis of Vzz holds 1.35 electrons, and the two across it 1.32 each on average. These counts move charge from anions to cations, so they compare only between sites with like neighbours, and to about 0.03 electron. In our tests an imbalance of under 0.2 electron followed the gradient poorly. In a few test crystals an s electron was worth about −19 mm/s of shift, and a p electron +1."]}, "run_times": {"this_property": ["r²SCAN+rVV10 single point with electric field gradients, 2 runs (16 atoms): 15 s (6×6×6 k-mesh) and 19 s (432 k-points) on 16 vCPUs (AMD EPYC).", "r²SCAN+rVV10 single point (16 atoms, 8×8×8 k-mesh): 30 s on 16 vCPUs (AMD EPYC).", "Together these used 17 vCPU-minutes."]}}